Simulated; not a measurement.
{"formula": "CmHAt2", "space_group": "P6_3/mmc", "property": "relaxed structure and formation energy", "method": {"name": "r²SCAN+rVV10", "program": "dft", "known_error": "On compounds of Pa to Cm in our tests, with or without rVV10, it missed over 50 measured formation enthalpies by 0.07 to 0.08 eV per atom and 147 volumes by 2.2% on average."}, "notes": ["DFT took every step of the relaxation. No distortion of lower symmetry was looked for, except any that an order of spins or orbitals brings, so the crystal may be unstable against one.", "The values with spin–orbit coupling rest on a further run, with no atom moved and the spins started along c. All the others leave it out. With Pa to Cm we haven't tested the coupling's effect on the formation energy against measurement, and it can differ much between functionals and between programs.", "The hull is built from a list of measured and predicted phases of these elements, in the same method. Most of those were relaxed by a learned potential and then loosely by DFT, which in a few left the potential's cell as it was.", "The density takes Cm's mass number as 247.", "The formation energy leaves out zero-point energy, which matters with so much hydrogen.", "Nearly all the compounds of At and Cm from which the hull is built are copies of like elements' compounds, so a missing competing phase is likelier than usual.", "Spin–orbit coupling, left out unless a result names it, is strong in At. In our r²SCAN tests it raised four astatides' formation energies by 0.2 eV per At atom, lowered KAtF₄'s by as much, and narrowed the astatides' gaps by up to 0.9 eV.", "Its gap is called direct or indirect in the zone of the magnetic cell, which is 4 times as large as the crystal's primitive cell and folds its bands.", "The gap in r²SCAN+rVV10 is typically 20 to 30% too narrow, by our tests.", "With spin–orbit coupling a gap in r²SCAN+rVV10 is usually too narrow, so it needn't be nearer the real one than the gap without.", "r²SCAN+rVV10 can choose the wrong magnetic order, or give one to a crystal that really has none."], "caution": "Some of these results are doubtful; see the notes after them.", "structure": {"cell": {"a": 4.112, "c": 15.984}, "sites": [["Cm", "2b", 0, 0, 0.25], ["H", "2c", "1/3", "2/3", 0.25], ["At", "4f", "1/3", "2/3", 0.61]], "relaxed_in": "r²SCAN+rVV10", "before_relaxation": {"source": "a guess, made by putting other elements into another crystal's structure, with its cell estimated from like compounds, by learned potentials and a fit to DFT's volumes", "space_group": "P6_3/mmc", "cell": {"a": 4.091, "c": 16.513}, "sites": [["Cm", "2b", 0, 0, 0.25], ["H", "2c", "1/3", "2/3", 0.25], ["At", "4f", "1/3", "2/3", 0.6208]]}}, "values": {"formation_energy_eV_per_atom": -1.125, "energy_above_hull_meV_per_atom": 0, "band_gap_eV": 2.53, "gap_is_direct": false, "least_direct_gap_eV": 2.54, "density_g_per_cm3": 9.48, "volume_Å3_per_atom": 29.26, "magnetic_order": "antiferromagnetic", "kind_of_order_is_decided_in_this_method": true, "net_moment_μB_per_formula_unit": 0.0, "formation_energy_with_spin_orbit_eV_per_atom": -1.011, "band_gap_with_spin_orbit_eV": 1.71, "dimensions_of_bonding": 2, "is_polar": false, "nearest_neighbours_Å": {"Cm–H": 2.37, "Cm–At": 3.26}, "neighbours": {"Cm": "3 H at 2.37 Å and 6 At at 3.26 Å", "H": "3 Cm at 2.37 Å", "At": "3 Cm at 3.26 Å"}, "lowest_mixture_of_other_formulas": [{"formula": "CmH2At", "space_group": "R-3m", "share_of_atoms": 0.5, "formation_energy_eV_per_atom": -0.872, "structure_is_by_analogy": true}, {"formula": "CmAt3", "space_group": "Cmcm", "share_of_atoms": 0.5, "formation_energy_eV_per_atom": -1.251, "structure_is_by_analogy": true}], "energy_above_that_mixture_meV_per_atom": -64}, "notes_on_the_results": {"notes": ["Through its 3 H, Cm shares corners with 6 Cm (Cm–H–Cm 120°). That count leaves out At.", "The strongest bonds, judged by their lengths, form layers, and the shortest contact between those is At–At at 4.24 Å.", "The formation energy is relative to antiferromagnetic distorted double hcp Cm, H₂ molecules and solid At₂ (a calculated form, as the solid has never been made).", "Another structure of this formula, one built by analogy with a form of PuHI₂, in space group R3m, lies 1 meV per atom above the crystal, which counts as a tie, and has nearly the same volume.", "The relaxed crystal is itself among the listed phases, one built by analogy with a form of SmHI₂.", "Astatine and curium have no stable isotopes, so this crystal is radioactive.", "Its band edges weren't searched for again with spin–orbit coupling, so its gap with that may be too wide."]}, "run_times": {"relaxation_and_ground_state": ["r²SCAN+rVV10 single point, 7 runs (spin-polarised): from 22 s (8 atoms, 72 k-points) to 47 s (16 atoms, 36 k-points, light settings) on 4 vCPUs, summing to 3.7 min.", "r²SCAN+rVV10 single point, 2 runs (spin-polarised, light settings): 17 s (16 atoms, 36 k-points) and 79 s (32 atoms, 24 k-points) on 16 vCPUs (Intel Xeon).", "r²SCAN+rVV10 relaxation, 5 runs (spin-polarised): from 75 s (8 atoms, 243 k-points, 6 steps) to 11 min (32 atoms, 108 k-points, 4 steps) on 16 vCPUs, summing to 20 min.", "r²SCAN+rVV10 single point with band energies, 4 runs (32 atoms, spin-polarised): from 91 s (8 k-points, bands at 14 k-points) to 5.5 min (108 k-points, bands at 15 k-points) on 16 vCPUs (Intel Xeon), summing to 16 min.", "r²SCAN+rVV10+SOC single point with band energies (32 atoms, 8 k-points, bands at 14 k-points): 33 min on 16 vCPUs (Intel Xeon).", "Together these used 19 vCPU-hours."]}}